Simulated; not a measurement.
{"formula": "CdZnSe2", "space_group": "Pmn2_1", "property": "Seebeck coefficient against doping and temperature", "of": {"carriers": "electrons"}, "method": {"name": "Boltzmann equation at a constant relaxation time, on HSE06's bands with spin–orbit coupling, as our own script fitted them to its levels and r²SCAN's", "program": "The DFT code and BoltzTraP2 26.3.1"}, "notes": ["BoltzTraP2 interpolated the bands from 144 k-points that symmetry leaves distinct, and misses further points near the edges by about 1 meV.", "Each mass is that of one parabolic band with as many electrons and the same conductivity or Seebeck coefficient.", "The values without an axis are for grains of all orientations side by side.", "While one sign of carrier conducts, the coefficient depends on how the relaxation time changes with energy, and not on its length. The second set of values has scattering in proportion to the density of states, which in doped crystals missed measurements by more, nearly always falling short, and sometimes had the wrong sign.", "The highest power factor is sought among the dopings of 10¹⁷ to 10²¹ per cm³ that give the coefficient the carriers' own sign, and leave the Fermi level within 0.5 eV of the gap.", "Doping only moves the Fermi level in the static crystal's bands, which is crude at 10²¹ per cm³. Phonon drag and polarons are left out, and whether the crystal can be so doped or so heated isn't calculated.", "The remaining notes are on the crystal's structure and ground state.", "The gap in r²SCAN+rVV10 is typically 20 to 30% too narrow, by our tests."], "caution": "Some of these results are doubtful; see the notes after them.", "structure": {"cell": {"a": 4.119, "b": 7.26, "c": 6.751}, "sites": [["Cd", "2a", 0, 0.0935, 0], ["Zn", "2a", 0, 0.4228, 0.4973], ["Se", "2a", 0, 0.1042, 0.6106], ["Se", "2a", 0, 0.4351, 0.1325]], "relaxed_in": "r²SCAN+rVV10", "starting_structure": "a calculated one from the Alexandria database"}, "values": {"net_doping_per_cm3": [1e+18, 1e+19, 1e+20, 1e+21], "seebeck_coefficient_microvolt_per_K": {"300 K": [-233, -81, -22, null], "600 K": [-322, -144, -43, null], "900 K": [-377, -191, -64, null]}, "seebeck_coefficient_with_scattering_by_density_of_states_microvolt_per_K": {"300 K": [-185, -49, -6, null], "600 K": [-268, -98, -13, null], "900 K": [-319, -136, -22, null]}, "seebeck_coefficient_by_axis_microvolt_per_K": {"a": {"300 K": [-233, -81, -21, null], "600 K": [-321, -143, -43, null], "900 K": [-376, -190, -63, null]}, "b": {"300 K": [-233, -81, -22, null], "600 K": [-322, -144, -43, null], "900 K": [-377, -191, -64, null]}, "c": {"300 K": [-233, -81, -21, null], "600 K": [-322, -144, -43, null], "900 K": [-377, -191, -64, null]}}, "conductivity_over_relaxation_time_1e18_per_ohm_m_s": {"300 K": [0.21, 2.0, 14, null], "600 K": [0.2, 1.9, 14, null], "900 K": [0.19, 1.8, 14, null]}, "conductivity_over_relaxation_time_by_axis_1e18_per_ohm_m_s": {"a": {"300 K": [0.21, 1.9, 14, null], "600 K": [0.19, 1.8, 13, null], "900 K": [0.18, 1.7, 13, null]}, "b": {"300 K": [0.2, 1.9, 14, null], "600 K": [0.19, 1.8, 14, null], "900 K": [0.18, 1.7, 13, null]}, "c": {"300 K": [0.22, 2.1, 15, null], "600 K": [0.21, 2.0, 15, null], "900 K": [0.2, 1.9, 15, null]}}, "undoped_seebeck_coefficient_microvolt_per_K": {"900 K": -755}, "undoped_seebeck_coefficient_with_scattering_by_density_of_states_microvolt_per_K": {"900 K": -996}, "undoped_seebeck_coefficient_by_axis_microvolt_per_K": {"a": {"900 K": -596}, "b": {"900 K": -843}, "c": {"900 K": -842}}, "undoped_conductivity_over_relaxation_time_1e18_per_ohm_m_s": {"900 K": 6.4e-05}, "undoped_conductivity_over_relaxation_time_by_axis_1e18_per_ohm_m_s": {"a": {"900 K": 6.8e-05}, "b": {"900 K": 5.9e-05}, "c": {"900 K": 6.5e-05}}, "undoped_carriers_of_each_sign_per_cm3": {"900 K": 300000000000000.0}, "fermi_level_above_the_conduction_band_bottom_eV": {"300 K": [0.0, 0.12, 0.49, null], "600 K": [-0.06, 0.1, 0.48, null], "900 K": [-0.14, 0.07, 0.47, null]}, "conductivity_mass_in_electron_masses": {"300 K": [0.13, 0.14, 0.2, null], "600 K": [0.14, 0.15, 0.2, null], "900 K": [0.15, 0.16, 0.21, null]}, "seebeck_mass_in_electron_masses": {"300 K": [0.13, 0.13, 0.15, null], "600 K": [0.13, 0.13, 0.16, null], "900 K": [0.13, 0.14, 0.16, null]}, "highest_power_factor_over_relaxation_time_1e10_W_per_m_K2_s": {"300 K": 1.4, "600 K": 3.9, "900 K": 7.0}, "doping_at_that_power_factor_per_cm3": {"300 K": 4e+18, "600 K": 1e+19, "900 K": 2e+19}, "seebeck_coefficient_at_that_power_factor_microvolt_per_K": {"300 K": -132, "600 K": -136, "900 K": -136}, "gap_of_these_bands_eV": 1.77}, "ground_state": {"method": "r²SCAN+rVV10", "program": "dft", "energy_above_hull_meV_per_atom": 17, "magnetic_order": "none"}, "notes_on_the_results": {"notes": ["The bands are r²SCAN's, corrected by a fit to HSE06's own levels at 40 k-points. Near the edges the fit misses a point that is left out of it by about 2 meV, on average.", "The bands have a gap of 1.77 eV, against a gap of 1.30 eV in r²SCAN with spin–orbit coupling.", "Within 0.3 eV of their bottom, the conduction bands have minima at Γ (one valley).", "The undoped values hang on the gap, and the coefficient above all on the assumption that electrons and holes have the same relaxation time. At 900 K they hold only for a perfect crystal, since a real one's defects can outnumber so few carriers. At 900 K the coefficient can be tens of μV/K off, since the sums count no state over 18 kT from the Fermi level. At 300 and 600 K the gap is too wide for the sums to give them.", "A null Seebeck coefficient at one doping is where the Fermi level would lie over 0.5 eV beyond the gap, which wasn't calculated.", "The remaining notes are on the crystal's structure and ground state.", "Another structure of this formula, one built by analogy in space group I-42d, lies 13 meV per atom below the crystal."], "on_the_method": {"known_error": "In our only tests with gaps over 1 eV in r²SCAN, on three oxides and TiCoSb, whose gaps reach 2.2 eV, it fell short of all 14 measured coefficients, typically by a third."}}, "run_times": {"this_property": ["r²SCAN single point, 2 runs (8 atoms): 6 s (54 k-points) and 13 s (180 k-points) on 4 vCPUs (AMD EPYC).", "r²SCAN single point with band energies, 2 runs (8 atoms, 54 k-points): 7 s (bands at 4 k-points) and 13 s (bands at 78 k-points) on 4 vCPUs (AMD EPYC).", "r²SCAN+SOC single point with band energies, 4 runs (8 atoms, 54 k-points): from 21 s (bands at 27 k-points) to 31 s (bands at 58 k-points) on 16 vCPUs (AMD EPYC), summing to 1.7 min.", "r²SCAN+SOC single point with band energies (8 atoms, 54 k-points, bands at 10 k-points): 39 s on 4 vCPUs (AMD EPYC).", "Gaussian-process model of a hybrid's correction to the bands, 3 runs: 1 to 2 s each on 4 vCPUs (AMD EPYC), summing to 5 s.", "HSE06+SOC single point with band energies, 2 runs (8 atoms, 24 k-points, light settings): 2.4 min (bands at 12 k-points) and 4.2 min (bands at 18 k-points) on 16 vCPUs (AMD EPYC).", "BoltzTraP2, band interpolation and Boltzmann transport (8 atoms, 14 bands, 144 irreducible k-points): 9 s on 4 vCPUs (AMD EPYC).", "BoltzTraP2, band interpolation and search for valleys (8 atoms, 14 bands, 144 irreducible k-points): 7 s on 4 vCPUs (AMD EPYC).", "Together these used 2.3 vCPU-hours."]}}